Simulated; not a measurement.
{"formula": "Cu2CdGeTe2Se2", "space_group": "C2", "property": "second-order optical susceptibility", "method": {"name": "r²SCAN perturbation theory to third order, for the electrons at low frequency with the ions held, on the structure from r²SCAN+rVV10", "program": "The DFT code, with our own scripts for the figures over directions", "known_error": "The error of these figures isn't known, since our tests against measurement counted no such run."}, "notes": ["The response has local fields but no excitons, and keeps r²SCAN's own gap, which is about 0.2 eV on its k-mesh, though a mesh can miss the band edges.", "Copper's filled 3d levels lie too high in r²SCAN, which often makes the gap far too narrow, so the electrons' response may be several times too large.", "If spin–orbit coupling, which this response leaves out, makes the real gap narrower than r²SCAN's is without it, the electrons' response is probably larger, and if it closes or inverts the gap these values don't hold.", "The remaining notes are on the crystal's structure and ground state.", "The ground state's two gaps alone don't show whether spin–orbit coupling has inverted the bands.", "r²SCAN+rVV10 puts Cu's and Ag's filled d levels too high, so such a compound's gap is typically 0.6 to 1.1 eV too narrow, and can close."], "caution": "Some of these results are doubtful; see the notes after them.", "structure": {"cell": {"a": 12.835, "b": 5.953, "c": 5.943, "beta": 116.65}, "sites": [["Cu", "4c", 0.2498, 0, 0.2764], ["Cd", "2a", 0, 0.4912, 0], ["Ge", "2b", 0, 0.0285, 0.5], ["Te", "4c", 0.1401, 0.7749, 0.8708], ["Se", "4c", 0.1336, 0.2421, 0.3976]], "relaxed_in": "r²SCAN+rVV10", "starting_structure": "a calculated one from the Open Quantum Materials Database"}, "values": {"powder_d_pm_per_V": null, "largest_d_with_pump_and_harmonic_polarised_alike_pm_per_V": null}, "ground_state": {"method": "r²SCAN+rVV10", "program": "dft", "energy_above_hull_meV_per_atom": 21, "magnetic_order": "none"}, "notes_on_the_results": {"notes": ["This run failed a check, so its figures are only in these notes, as calculated, and aren't given as values. In r²SCAN+rVV10 the gap is only 0.18 eV, under our limit of 0.3 eV, below which a response of third order may be far off. In r²SCAN+rVV10 the least direct gap is only 0.18 eV, under our limit of 0.7 eV, below which a response of third order depends strongly on the gap, and may not be converged.", "d = χ⁽²⁾/2 in pm/V, with x along a, y along b and z normal to both: d₂₃ = −522, d₁₄ = −428, d₁₆ = +370, d₂₂ = +20.3, and symmetry gives the rest.", "Kurtz and Perry's root mean square over orientations, as for a powder, is 528 pm/V. With the pump and its harmonic polarised alike, d reaches 798 pm/V, at θ = 41° from z and φ = 62° from x.", "The electrons' refractive index at low frequency is 3.569 for light polarised at θ = 24° from z and φ = 180° from x; 3.591 along b; 3.867 at θ = 66° from z and φ = 0° from x (x lies along a, and z is normal to a and b). Miller's ratio, the powder's d over the cube of the mean susceptibility of 12.5, is 0.268 pm/V. The run bounds its own numerical error at 2.65 pm/V in an entry of d."]}, "run_times": {"this_property": ["r²SCAN DFPT Raman tensors and χ⁽²⁾ with their ground state (8 atoms, 4×4×4 k-mesh, 8×8×8 k-mesh for the density and further k-points of its own for the field's response): 44 min on 16 vCPUs (AMD EPYC)."]}}